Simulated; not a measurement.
{"formula": "NaAg2CuCl6", "space_group": "P1", "property": "relaxed structure and formation energy", "method": {"name": "r²SCAN+U (U = 3 eV on Cu)", "program": "dft", "known_error": "On oxides, oxysalts and halides of mono- and divalent Cu in our tests, each left out of the fit of its elements' energies, it missed measured formation enthalpies by 0.02 eV per atom on average. Its competing phases and elements may have used any of our builds. Put on one zero, their energies agreed within 0.13 meV per atom in nine of ten, but about one magnetic run in fifty ended in another state."}, "notes": ["The hull is built from a list of measured and predicted phases of these elements, in the same method. Most of those were relaxed by a learned potential and then loosely by DFT, which in a few left the potential's cell as it was.", "The energies of the metals with a U, and of O₂, F₂ and Cl₂, each have a shift that is fitted to measured formation enthalpies.", "A label such as Ag1 counts that element's sites, in the structure's order.", "The formation energy is relative to bcc Na, fcc Ag, Cu's fitted energy and Cl₂'s fitted energy.", "Our list of phases has no other structure of this formula, so none was compared.", "Its gap is called direct or indirect in the zone of the magnetic cell, which is twice as large as the crystal's primitive cell and folds its bands.", "In our tests on five chlorides and bromides, the gap in r²SCAN with a U was up to 1.5 eV too narrow.", "r²SCAN+U can choose the wrong magnetic order, or give one to a crystal that really has none.", "Where Cu is beyond divalent, the gap and the moments can be false: r²SCAN with a U gave both to LaCuO₃, whose films are paramagnetic metals (Wang et al., arXiv:2504.07369, 2025)."], "caution": "Some of these results are doubtful; see the notes after them.", "structure": {"cell": {"a": 6.441, "b": 6.509, "c": 6.941, "alpha": 62.71, "beta": 88.66, "gamma": 65.59}, "sites": [["Na", "1a", 0, 0, 0], ["Ag", "1a", 0.2974, 0.3985, 0.8924], ["Ag", "1a", 0.8035, 0.3859, 0.4249], ["Cu", "1a", 0.4789, 0.0228, 0.4634], ["Cl", "1a", 0.0681, 0.5051, 0.1848], ["Cl", "1a", 0.2653, 0.8681, 0.7014], ["Cl", "1a", 0.4075, 0.8907, 0.229], ["Cl", "1a", 0.578, 0.1722, 0.6799], ["Cl", "1a", 0.6817, 0.2127, 0.2141], ["Cl", "1a", 0.9019, 0.5102, 0.6828]], "relaxed_in": "r²SCAN+U (U = 3 eV on Cu)", "before_relaxation": {"source": "a calculated one from the Alexandria database", "space_group": "P1", "cell": {"a": 6.554, "b": 6.655, "c": 6.96, "alpha": 63.15, "beta": 88.1, "gamma": 66.86}, "sites": [["Na", "1a", 0, 0, 0], ["Ag", "1a", 0.2941, 0.4035, 0.886], ["Ag", "1a", 0.7898, 0.4044, 0.4089], ["Cu", "1a", 0.4655, 0.0352, 0.455], ["Cl", "1a", 0.0544, 0.5179, 0.1615], ["Cl", "1a", 0.2755, 0.8603, 0.7045], ["Cl", "1a", 0.4052, 0.8932, 0.2289], ["Cl", "1a", 0.5586, 0.1918, 0.6628], ["Cl", "1a", 0.6627, 0.2255, 0.2022], ["Cl", "1a", 0.9205, 0.4881, 0.6832]]}}, "values": {"formation_energy_eV_per_atom": -0.901, "energy_above_hull_meV_per_atom": 36, "band_gap_eV": 0.17, "gap_is_direct": false, "least_direct_gap_eV": 0.33, "density_g_per_cm3": 3.71, "volume_Å3_per_atom": 23.05, "magnetic_order": "antiferromagnetic", "kind_of_order_is_decided_in_this_method": true, "net_moment_μB_per_formula_unit": 0.0, "dimensions_of_bonding": 3, "is_polar": true, "nearest_neighbours_Å": {"Cu–Cl": 2.27, "Ag–Cl": 2.46, "Na–Cl": 2.7}, "neighbours": {"Na": "6 Cl at 2.70 to 3.01 Å [NaCl₆ octahedron, uneven bonds, angles 77 to 105°]", "Ag1": "6 Cl at 2.61 to 2.82 Å [AgCl₆ octahedron, angles 70 to 104°]", "Ag2": "6 Cl (4 at 2.46 to 2.54 and 2 at 2.88 to 3.15 Å) [AgCl₆ octahedron, uneven bonds, angles 78 to 98°]", "Cu": "6 Cl (4 at 2.27 to 2.35 and 2 at 2.90 to 2.98 Å) [CuCl₆ octahedron, uneven bonds, angles 85 to 95°]", "Cl1 and Cl6": "2 Ag at 2.46 to 2.66 Å, 1 Na at 2.70 to 2.81 Å and 1 Cu at 2.90 to 2.98 Å", "Cl2": "1 Cu at 2.27 Å, 2 Ag at 2.63 and 3.15 Å and 1 Na at 2.86 Å", "Cl3 and Cl4": "1 Cu at 2.29 to 2.35 Å, 1 Na at 2.75 to 3.01 Å and 2 Ag at 2.54 to 2.88 Å", "Cl5": "1 Cu at 2.34 Å, 2 Ag at 2.51 and 2.81 Å and 1 Na at 2.78 Å"}, "shortest_distances_of_other_pairs_Å": {"Ag–Cu": 3.47, "Na–Ag": 3.5}, "lowest_mixture_of_other_formulas": [{"formula": "CuCl2", "space_group": "C2/m", "share_of_atoms": 0.3, "formation_energy_eV_per_atom": -0.75, "structure_is_from": "the Materials Project"}, {"formula": "Ag3Cl5", "space_group": "C2/m", "share_of_atoms": 0.267, "formation_energy_eV_per_atom": -0.569, "structure_is_by_analogy": true}, {"formula": "Ag3Cl4", "space_group": "P-1", "share_of_atoms": 0.233, "formation_energy_eV_per_atom": -0.613, "structure_is_by_analogy": true}, {"formula": "NaCl", "space_group": "Fm-3m", "share_of_atoms": 0.2, "formation_energy_eV_per_atom": -2.086, "structure_is_from": "the Materials Project"}], "energy_above_that_mixture_meV_per_atom": 36}, "notes_on_the_results": {"notes": ["DFT reaches this structure both by itself and after a learned potential has taken the relaxation's first steps. No distortion of lower symmetry was looked for, except any that an order of spins or orbitals brings, so the crystal may be unstable against one.", "Through its 6 Cl, Na shares a face with 1 Ag, edges with 3 Ag, and corners with 3 Ag and 6 Cu. Through its 6 Cl, Ag1 shares a face with 1 Cu, edges with 3 Na, and corners with 6 Ag (Ag–Cl–Ag 120 to 140°) and 3 Cu. Through its 6 Cl, Ag2 shares a face with 1 Na, edges with 3 Cu, and corners with 3 Na and 6 Ag (Ag–Cl–Ag 120 to 140°). Through its 6 Cl, Cu shares a face with 1 Ag, edges with 3 Ag, and corners with 6 Na and 3 Ag.", "Occupations of the d shells' natural orbitals, out of 1 for each spin, with U = 3 eV on Cu: Cu, majority 1.00 × 3, 0.99 × 2 and minority 1.00 × 3, 0.99, 0.47.", "The electrons with a U may settle in several states, and this is the lowest that a search found in this cell."]}, "run_times": {"relaxation_and_ground_state": ["The learned potential PET-MAD, first guess at the structure, which DFT may not use (10 atoms): 9 s on 4 vCPUs (Intel Xeon).", "r²SCAN+U single point, 5 runs (10 atoms): from 39 s to 53 s (both of those: 48 k-points, spin-polarised) on 4 vCPUs (Intel Xeon), summing to 3.7 min.", "r²SCAN+U single point, 24 runs (spin-polarised): from 9 s (20 atoms, 18 k-points, light settings) to 2.5 min (20 atoms, 224 k-points) on 16 vCPUs (Intel Xeon), summing to 17 min.", "r²SCAN+U search for the lowest filling of the orbitals, 3 runs (spin-polarised, light settings): from 29 s to 53 s (both of those: 10 atoms, 12 k-points) on 4 vCPUs (Intel Xeon), summing to 2.0 min.", "r²SCAN+U relaxation, 4 runs (spin-polarised): from 37 s (10 atoms, 4×4×4 k-mesh, 6 steps) to 8.0 min (20 atoms, 224 k-points, 6 steps) on 16 vCPUs (Intel Xeon), summing to 13 min.", "r²SCAN+U single point with band energies, 4 runs (20 atoms, 224 k-points, spin-polarised): from 1.7 min (bands at 30 k-points) to 6.5 min (bands at 187 k-points) on 16 vCPUs (Intel Xeon), summing to 13 min.", "Together these used 12 vCPU-hours."]}}